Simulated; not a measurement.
{"material": "amorphous SiO₂/largely crystalline HfO₂ with an oxide layer of Ca", "family": "dipole layers between amorphous silica and largely crystalline hafnia", "design": {"dopant": "Ca", "codopant": null, "share": 50}, "added_cations_1e14_per_cm2": {"Ca": 7.26}, "method": "Learned potentials made this structure. NEP89 quenched the two films, and PET-MAD relaxed them, and then, with every mass set to 25 u, melted the middle of the stack at 5000 K, held it at 3200 K for 4.5 ps, cooled it to 1400 K in 9 ps and then to 100 K, and relaxed it. r²SCAN at 500 eV (PAW, Γ point, dipole correction) then relaxed it for up to 12 steps, towards 0.12 eV/Å. Atoms tagged 0 stayed where the potentials put them, and those tagged 2 moved as one body. The undoped stacks' and crystalline oxides' values were calculated beforehand in the DFT code, with the same PAW files. A threshold shift is the vacuum step of a blank, which is the same stack with a layer of HfO₂, less this stack's.", "check_against_measurements": "This method missed its check: for six elements, differences between mean shifts were 0.32 V off, where 0.25 was allowed and predicting no change gives 0.44. That supports a large change's direction, and not its size. The other quantities are unchecked. No measured shift was compared for Ca.", "limits": "There is no silicon channel, gate metal or fixed charge, and the layer was put at the interface by hand. The potentials have no explicit long-range electrostatics. PET-MAD's energies favour large dipoles more than r²SCAN's do, so it probably exaggerates differences between layers. The slab's free faces can set its gap. The melt's height is fixed by an assumed volume for each oxide, which the added thickness mostly repeats.", "note": "This is one small glass. Its step scatters from glass to glass by 0.6 to 1.2 V, depending on the layer, so only the mean of many is a prediction. A state's shares are as the DFT code divides it among the atoms, and another division would give other shares.", "zero_of_the_shifts": "The blank only adds HfO₂ to HfO₂, which should shift nothing, yet its vacuum step lies 0.26 ± 0.05 V from that of the stack with no layer, for an unknown cause. So the zero of these shifts is unsure by about that much, and those from the blank were mostly more negative than the measured ones.", "threshold_shift_of_all_cells_V": {"mean": -0.842, "standard_error": 0.079, "cells": 128, "mean_from_the_stack_with_no_layer": -0.578}, "r2SCAN": {"vacuum_step_hafnia_less_silica_eV": -0.373, "slab_gap_eV": 3.592, "highest_filled_state_shares": {"Si": 0.03, "O": 0.94, "Hf": 0.0, "Ca": 0.02}, "lowest_empty_state_shares": {"Si": 0.37, "O": 0.6, "Hf": 0.0, "Ca": 0.04}, "threshold_shift_V": -1.648, "largest_force_left_eV_per_angstrom": 0.143, "dopants": {"Ca": {"effective_coordination_number": 4.77, "oxygen_bond_angstrom": 2.312, "share_of_its_oxygens_on_Si": 0.64, "share_of_its_oxygens_on_Hf": 0.46}}, "Si_O_Si_bridges": 39, "oxygens_on_one_Si": 17, "O_O_bonds": 0}, "structure_from_the_learned_potentials": {"cell_angstrom": [10.5, 10.5, 29.0], "elements": "Si O O Si O O Si O O O O O O O O O O O Si Si O Si O O O O Si Si O O Si O O Si Si O Si O Si Si O O O O Si Si O O O O O O O Si Si O O O Si Si Si O O Si O O O Si O O O Si O Hf Hf O Hf O O O Hf O O Hf O O O O O O Hf Hf Hf O O O O Hf O Hf Hf O O Hf Hf O O Hf O Hf Hf O Hf O Hf O Hf O O O O O Hf O O Hf O O O Hf O O O O O O O O O O O Hf O Hf Ca O Ca O Ca O O Ca Ca O Ca O O O Ca Ca", "tags": "1101100101110010011011110110010001000101000001111001001000110110100010101112221221122122211212112222111212211222211211112211221211212112212211121111111111111111", "positions_angstrom": [[5.359, 9.434, 11.165], [3.585, 6.648, 10.047], [6.627, 9.704, 5.627], [7.808, 0.083, 14.998], [7.412, 3.923, 19.537], [6.718, 4.893, 7.821], [4.509, 2.993, 8.534], [5.895, 2.892, 9.349], [7.6, 8.615, 7.919], [9.176, 0.219, 15.833], [4.122, 5.668, 12.547], [6.563, 8.832, 10.308], [5.556, 5.339, 5.484], [1.045, 4.351, 6.145], [4.187, 9.916, 10.136], [8.348, 3.036, 8.484], [1.243, 9.675, 5.758], [7.235, 4.856, 10.333], [8.207, 4.928, 15.763], [0.204, 8.68, 6.535], [4.687, 8.234, 12.019], [6.573, 1.484, 12.732], [1.416, 9.468, 13.551], [7.266, 6.542, 12.212], [4.457, 6.346, 7.604], [7.905, 1.034, 13.628], [3.732, 6.953, 11.662], [7.862, 9.688, 6.704], [9.864, 2.401, 6.448], [0.44, 2.8, 11.219], [4.021, 10.445, 8.644], [7.293, 3.114, 6.036], [2.915, 6.08, 5.511], [0.52, 2.271, 9.779], [3.371, 5.82, 8.666], [4.822, 3.277, 6.955], [7.117, 3.914, 9.065], [8.993, 9.643, 9.914], [1.555, 5.878, 6.4], [8.219, 5.981, 11.067], [3.652, 4.265, 9.084], [3.831, 10.454, 5.523], [1.917, 5.953, 7.982], [3.85, 1.557, 8.733], [6.113, 4.17, 6.482], [1.026, 8.536, 12.353], [8.539, 7.07, 9.885], [9.82, 4.42, 15.976], [5.848, 0.159, 12.092], [1.891, 1.73, 6.376], [5.171, 9.845, 7.662], [0.389, 0.773, 9.325], [8.015, 0.734, 7.193], [0.844, 2.901, 6.881], [0.656, 5.445, 16.009], [9.223, 9.119, 6.026], [2.683, 10.059, 7.808], [0.941, 3.118, 8.494], [0.069, 9.675, 9.575], [7.905, 8.509, 9.505], [2.395, 0.167, 6.322], [2.223, 7.364, 12.102], [10.267, 7.564, 12.612], [8.362, 2.306, 7.014], [0.948, 9.203, 10.818], [4.749, 7.971, 5.605], [0.517, 7.113, 6.143], [4.431, 6.442, 5.989], [7.84, 4.636, 14.222], [0.293, 8.938, 8.142], [9.419, 5.059, 11.603], [5.069, 9.499, 6.063], [7.364, 9.096, 14.579], [6.214, 2.163, 19.39], [9.271, 0.289, 17.871], [3.62, 9.026, 21.696], [4.738, 7.277, 21.985], [6.103, 0.274, 23.458], [2.225, 7.062, 19.318], [3.619, 5.531, 21.697], [4.736, 0.276, 21.983], [2.485, 9.018, 17.792], [6.545, 0.67, 15.835], [7.401, 9.02, 23.086], [3.62, 2.028, 21.695], [4.986, 7.29, 19.862], [8.871, 5.523, 21.697], [6.147, 2.02, 21.499], [8.546, 0.27, 23.508], [0.189, 6.991, 16.256], [9.143, 7.408, 17.84], [2.153, 9.024, 23.09], [0.933, 5.494, 19.372], [3.296, 3.778, 23.509], [3.585, 7.458, 15.882], [7.884, 1.641, 18.486], [8.545, 3.769, 23.507], [4.735, 3.779, 21.983], [8.55, 7.272, 23.514], [7.398, 2.019, 23.084], [3.526, 3.726, 17.904], [8.1, 6.521, 16.148], [5.096, 2.245, 17.717], [2.15, 2.026, 23.085], [3.708, 7.394, 17.892], [0.854, 3.777, 23.459], [8.872, 9.02, 21.696], [1.19, 9.041, 19.376], [4.695, 5.543, 17.892], [9.99, 7.272, 21.988], [9.986, 3.772, 21.984], [0.901, 9.015, 21.506], [7.401, 5.521, 23.086], [10.197, 0.234, 19.784], [6.355, 8.829, 19.344], [3.302, 7.279, 23.516], [1.206, 1.998, 19.382], [7.412, 6.954, 18.995], [4.864, 3.741, 19.819], [2.233, 0.261, 19.758], [6.149, 9.018, 21.502], [6.108, 7.272, 23.459], [4.936, 1.913, 15.616], [2.203, 3.915, 19.518], [6.104, 3.775, 23.457], [2.15, 5.527, 23.089], [2.473, 2.058, 17.824], [0.897, 2.02, 21.501], [9.701, 5.478, 18.27], [8.953, 3.537, 18.227], [6.148, 5.522, 21.501], [1.302, 5.266, 14.527], [0.898, 5.52, 21.503], [10.213, 3.653, 19.904], [10.331, 2.07, 17.822], [3.296, 0.278, 23.508], [8.87, 2.019, 21.693], [3.828, 0.36, 15.703], [0.859, 7.271, 23.464], [0.855, 0.276, 23.459], [5.461, 0.24, 19.765], [6.103, 5.488, 19.379], [5.183, 8.802, 17.743], [9.986, 0.271, 21.984], [3.491, 5.527, 14.813], [7.959, 9.251, 18.23], [5.215, 9.094, 15.436], [3.916, 3.647, 15.856], [9.117, 3.109, 12.834], [5.484, 2.273, 13.66], [7.224, 2.597, 11.793], [1.515, 8.947, 15.72], [6.139, 4.53, 12.562], [10.208, 7.415, 19.782], [0.879, 5.568, 12.35], [10.449, 9.09, 17.708], [7.472, 4.029, 16.869], [1.758, 5.091, 17.216], [8.47, 7.317, 13.926], [3.771, 0.274, 18.092]]}, "structure_after_r2SCAN": {"cell_angstrom": [10.5, 10.5, 29.0], "elements": "Si O O Si O O Si O O O O O O O O O O O Si Si O Si O O O O Si Si O O Si O O Si Si O Si O Si Si O O O O Si Si O O O O O O O Si Si O O O Si Si Si O O Si O O O Si O O O Si O Hf Hf O Hf O O O Hf O O Hf O O O O O O Hf Hf Hf O O O O Hf O Hf Hf O O Hf Hf O O Hf O Hf Hf O Hf O Hf O Hf O O O O O Hf O O Hf O O O Hf O O O O O O O O O O O Hf O Hf Ca O Ca O Ca O O Ca Ca O Ca O O O Ca Ca", "tags": "1101100101110010011011110110010001000101000001111001001000110110100010101112221221122122211212112222111212211222211211112211221211212112212211121111111111111111", "positions_angstrom": [[5.354, 9.334, 11.122], [3.524, 6.669, 10.03], [6.627, 9.704, 5.627], [7.706, -0.23, 14.846], [6.888, 3.537, 19.286], [6.718, 4.893, 7.821], [4.509, 2.993, 8.534], [5.889, 2.898, 9.351], [7.6, 8.615, 7.919], [9.089, -0.36, 15.686], [4.079, 5.563, 12.418], [6.513, 8.667, 10.25], [5.556, 5.339, 5.484], [1.045, 4.351, 6.145], [4.18, 9.864, 10.112], [8.348, 3.036, 8.484], [1.243, 9.675, 5.758], [7.202, 4.86, 10.315], [7.996, 4.574, 15.517], [0.204, 8.68, 6.535], [4.65, 8.183, 12.02], [6.648, 1.36, 12.642], [1.049, 9.397, 13.465], [7.273, 6.497, 12.189], [4.457, 6.346, 7.604], [7.914, 0.813, 13.568], [3.68, 6.918, 11.657], [7.862, 9.688, 6.704], [9.864, 2.401, 6.448], [0.64, 2.874, 11.218], [4.021, 10.445, 8.644], [7.293, 3.114, 6.036], [2.915, 6.08, 5.511], [0.6, 2.267, 9.806], [3.371, 5.82, 8.666], [4.822, 3.277, 6.955], [7.117, 3.914, 9.065], [8.962, 9.602, 9.921], [1.555, 5.878, 6.4], [8.24, 5.946, 11.061], [3.652, 4.265, 9.084], [3.831, 10.454, 5.523], [1.917, 5.953, 7.982], [3.85, 1.557, 8.733], [6.113, 4.17, 6.482], [0.896, 8.404, 12.269], [8.563, 7.006, 9.839], [9.628, 4.192, 15.414], [5.914, 0.067, 11.964], [1.891, 1.73, 6.376], [5.171, 9.845, 7.662], [0.354, 0.773, 9.391], [8.015, 0.734, 7.193], [0.844, 2.901, 6.881], [0.442, 5.206, 15.608], [9.223, 9.119, 6.026], [2.683, 10.059, 7.808], [0.941, 3.118, 8.494], [0.037, 9.657, 9.577], [7.902, 8.442, 9.499], [2.395, 0.167, 6.322], [2.191, 7.325, 12.142], [10.184, 7.356, 12.385], [8.362, 2.306, 7.014], [0.945, 9.101, 10.751], [4.749, 7.971, 5.605], [0.517, 7.113, 6.143], [4.431, 6.442, 5.989], [7.543, 4.398, 13.995], [0.293, 8.938, 8.142], [9.379, 4.922, 11.54], [5.069, 9.499, 6.063], [7.152, 8.842, 14.373], [5.732, 1.731, 19.247], [8.785, -0.164, 17.744], [3.136, 8.586, 21.516], [4.253, 6.837, 21.804], [5.618, -0.166, 23.277], [1.744, 6.663, 19.082], [3.134, 5.091, 21.516], [4.251, -0.164, 21.802], [2.011, 8.612, 17.518], [6.58, 0.447, 15.803], [6.916, 8.58, 22.905], [3.136, 1.588, 21.514], [4.485, 6.873, 19.671], [8.386, 5.083, 21.516], [5.662, 1.58, 21.318], [8.061, -0.17, 23.327], [-0.159, 6.707, 15.784], [8.636, 6.947, 17.753], [1.668, 8.584, 22.909], [0.488, 5.078, 19.179], [2.812, 3.338, 23.328], [3.366, 7.066, 15.62], [7.458, 1.198, 18.474], [8.06, 3.329, 23.326], [4.25, 3.339, 21.802], [8.065, 6.832, 23.333], [6.913, 1.58, 22.903], [3.087, 3.304, 17.618], [7.742, 6.115, 16.03], [4.711, 1.856, 17.539], [1.665, 1.586, 22.904], [3.238, 6.99, 17.581], [0.369, 3.337, 23.278], [8.387, 8.58, 21.515], [0.76, 8.598, 19.191], [4.254, 5.125, 17.669], [9.505, 6.832, 21.808], [9.501, 3.332, 21.803], [0.416, 8.575, 21.325], [6.916, 5.081, 22.905], [9.743, -0.207, 19.594], [5.84, 8.407, 19.168], [2.817, 6.839, 23.335], [0.769, 1.574, 19.17], [6.928, 6.507, 18.834], [4.37, 3.318, 19.644], [1.786, -0.168, 19.503], [5.664, 8.578, 21.321], [5.624, 6.832, 23.278], [4.89, 1.61, 15.452], [1.73, 3.506, 19.232], [5.619, 3.335, 23.276], [1.665, 5.087, 22.908], [2.022, 1.639, 17.581], [0.412, 1.58, 21.32], [9.347, 5.0, 17.946], [8.479, 3.071, 18.136], [5.663, 5.082, 21.32], [1.221, 4.989, 14.196], [0.413, 5.08, 21.322], [9.762, 3.249, 19.738], [9.858, 1.628, 17.652], [2.811, -0.162, 23.327], [8.385, 1.579, 21.512], [3.817, 0.05, 15.442], [0.374, 6.831, 23.283], [0.37, -0.164, 23.278], [4.952, -0.194, 19.568], [5.555, 5.081, 19.219], [4.733, 8.385, 17.535], [9.501, -0.169, 21.803], [3.384, 5.127, 14.617], [7.462, 8.82, 18.079], [4.988, 8.674, 15.206], [3.632, 3.197, 15.635], [9.158, 3.068, 12.917], [5.515, 2.104, 13.548], [7.341, 2.459, 11.722], [0.813, 8.82, 15.581], [6.085, 4.387, 12.339], [9.718, 6.91, 19.624], [0.92, 5.394, 12.043], [9.949, 8.592, 17.62], [7.341, 3.49, 16.509], [1.465, 4.834, 16.883], [8.493, 7.121, 13.93], [3.348, -0.134, 17.783]]}, "run_times": ["melt and quench of 2 cells with the learned potential PET-MAD, 64 runs (160 atoms): 2,224 to 5,007 s each on 4 vCPUs (AMD EPYC, Intel Xeon).", "r²SCAN relaxation, 128 runs (160 atoms): 94 to 841 s each on 16 vCPUs (AMD EPYC, Intel Xeon).", "HSE06 single point, 4 runs (160 atoms): 440 to 697 s each on 16 vCPUs (AMD EPYC, Intel Xeon)."]}